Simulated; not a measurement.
{"formula": "Ru2SeS3", "space_group": "P2_1", "property": "Seebeck coefficient against doping and temperature", "of": {"carriers": "holes"}, "method": {"name": "Boltzmann equation at a constant relaxation time, on r²SCAN's bands with spin–orbit coupling", "program": "The DFT code and BoltzTraP2 26.3.1", "known_error": "In our tests on 18 doped crystals with gaps under 1 eV in r²SCAN, it missed 76 measured coefficients by 24 μV/K in the median, and nine in ten by under 100."}, "notes": ["BoltzTraP2 interpolated the bands from 436 k-points that symmetry leaves distinct, and misses further points near the edges by about 1 meV.", "Each mass is that of one parabolic band with as many holes and the same conductivity or Seebeck coefficient. Those are of the holes alone, and count the undoped crystal's own among them.", "The values without an axis are for grains of all orientations side by side. In so low a symmetry the axes are the conductivity's principal ones, which are found anew at each doping and temperature.", "While one sign of carrier conducts, the coefficient depends on how the relaxation time changes with energy, and not on its length. The second set of values has scattering in proportion to the density of states, which in doped crystals missed measurements by more, nearly always falling short, and sometimes had the wrong sign.", "Doping only moves the Fermi level in the static crystal's bands, which is crude at 10²¹ per cm³. Phonon drag and polarons are left out, and whether the crystal can be so doped or so heated isn't calculated."], "caution": "Some of these results are doubtful; see the notes after them.", "structure": {"cell": {"a": 5.72, "b": 5.721, "c": 5.724, "beta": 90.69}, "sites": [["Ru", "2a", -0.0001, 0, 0.2594], ["Ru", "2a", 0.4925, 0.5082, 0.2515], ["Se", "2a", 0.1172, 0.8889, 0.8667], ["S", "2a", 0.1155, 0.6205, 0.3681], ["S", "2a", 0.3869, 0.1188, 0.3642], ["S", "2a", 0.3878, 0.3928, 0.8591]], "relaxed_in": "r²SCAN", "starting_structure": "a calculated one from the Materials Project"}, "values": {"net_doping_per_cm3": [1e+18, 1e+19, 1e+20, 1e+21], "seebeck_coefficient_microvolt_per_K": {"300 K": [749, 551, 357, 179], "600 K": [468, 641, 448, 254], "900 K": [-278, 68, 475, 294]}, "seebeck_coefficient_with_scattering_by_density_of_states_microvolt_per_K": {"300 K": [607, 410, 222, 88], "600 K": [-638, 224, 362, 187], "900 K": [-356, -430, -173, 235]}, "seebeck_coefficient_by_axis_microvolt_per_K": {"best conducting": {"300 K": [746, 548, 354, 177], "600 K": [519, 640, 447, 253], "900 K": [-275, 120, 476, 292]}, "second": {"300 K": [756, 558, 364, 187], "600 K": [474, 645, 453, 258], "900 K": [-303, 75, 478, 296]}, "third": {"300 K": [746, 548, 353, 174], "600 K": [397, 636, 445, 252], "900 K": [-256, 0, 472, 295]}}, "conductivity_over_relaxation_time_1e18_per_ohm_m_s": {"300 K": [0.012, 0.12, 1.2, 10], "600 K": [0.011, 0.081, 0.8, 7.6], "900 K": [0.24, 0.15, 0.66, 6.3]}, "conductivity_over_relaxation_time_by_axis_1e18_per_ohm_m_s": {"best conducting": {"300 K": [0.014, 0.14, 1.4, 12], "600 K": [0.012, 0.094, 0.94, 8.9], "900 K": [0.24, 0.16, 0.76, 7.3]}, "second": {"300 K": [0.011, 0.11, 1.1, 10], "600 K": [0.011, 0.082, 0.81, 7.7], "900 K": [0.24, 0.15, 0.68, 6.5]}, "third": {"300 K": [0.0099, 0.099, 0.97, 8.4], "600 K": [0.0095, 0.066, 0.65, 6.1], "900 K": [0.23, 0.14, 0.54, 5.1]}}, "undoped_seebeck_coefficient_microvolt_per_K": {"600 K": -436, "900 K": -296}, "undoped_seebeck_coefficient_with_scattering_by_density_of_states_microvolt_per_K": {"600 K": -542, "900 K": -344}, "undoped_seebeck_coefficient_by_axis_microvolt_per_K": {"best conducting": {"600 K": -463, "900 K": -316}, "second": {"600 K": -434, "900 K": -294}, "third": {"600 K": -409, "900 K": -278}}, "undoped_conductivity_over_relaxation_time_1e18_per_ohm_m_s": {"600 K": 0.015, "900 K": 0.26}, "undoped_conductivity_over_relaxation_time_by_axis_1e18_per_ohm_m_s": {"best conducting": {"600 K": 0.015, "900 K": 0.27}, "second": {"600 K": 0.015, "900 K": 0.27}, "third": {"600 K": 0.015, "900 K": 0.26}}, "undoped_carriers_of_each_sign_per_cm3": {"600 K": 1.9e+17, "900 K": 3.6e+18}, "fermi_level_below_the_valence_band_top_eV": {"300 K": [-0.14, -0.08, -0.02, 0.05], "600 K": [-0.37, -0.26, -0.14, -0.01], "900 K": [-0.51, -0.44, -0.26, -0.08]}, "conductivity_mass_in_electron_masses": {"300 K": [2.4, 2.4, 2.4, 2.8], "600 K": [3.5, 3.5, 3.5, 3.7], "900 K": [4.3, 4.3, 4.3, 4.5]}, "seebeck_mass_in_electron_masses": {"300 K": [7.3, 7.3, 7.4, 8.0], "600 K": [7.6, 7.6, 7.6, 7.6], "900 K": [7.1, 7.1, 7.1, 7.0]}, "highest_power_factor_over_relaxation_time_1e10_W_per_m_K2_s": {"300 K": 33, "600 K": 49, "900 K": 55}, "doping_at_that_power_factor_per_cm3": {"300 K": 1e+21, "600 K": 1e+21, "900 K": 1e+21}, "seebeck_coefficient_at_that_power_factor_microvolt_per_K": {"300 K": 179, "600 K": 254, "900 K": 294}, "gap_of_these_bands_eV": 0.69}, "ground_state": {"method": "r²SCAN", "program": "dft", "energy_above_hull_meV_per_atom": 25, "magnetic_order": "none"}, "notes_on_the_results": {"notes": ["The undoped crystal's own electrons and holes change the coefficient by 10 μV/K or more up to 10¹⁸ per cm³ at 600 K and up to 10²⁰ at 900 K, and the second set's often at heavier doping and lower temperature too. Those values, of which some even have their sign reversed, hang on the gap, and on giving electrons and holes the same relaxation time. r²SCAN usually makes a gap too narrow. HSE06 gives these bands a gap of 1.45 eV.", "The bands have a gap of 0.69 eV, against a gap of 0.71 eV without spin–orbit coupling.", "Within 0.3 eV of their top, the valence bands have maxima at a point near k = (0.06, 0, 0.46) (2 valleys, in one spin–orbit branch), at the zone-boundary point k = (0.5, 0, 0) (one valley, 0.01 eV lower), at a point near k = (0, 0.44, 0) (2 valleys, in one spin–orbit branch, 0.02 eV lower), at a point near k = (0.4, 0, −0.44) (2 valleys, in one spin–orbit branch, 0.02 eV lower) and further off at other points. Here k is in the reciprocal axes of the conventional cell. Valleys with a barrier of under 15 meV between them count as one. Where the coupling parts the spins, a valley that is named for a point may lie beside it.", "The undoped values hang on the gap, and the coefficient above all on the assumption that electrons and holes have the same relaxation time. At 300 K the gap is too wide for the sums to give them.", "The highest power factor is sought among the dopings of 10¹⁷ to 10²¹ per cm³ that give the coefficient the carriers' own sign, and leave the Fermi level within 0.5 eV of the gap. At 300, 600 and 900 K it is still rising at one of those limits.", "The remaining notes are on the crystal's structure and ground state.", "At its size, the gap in r²SCAN is typically 20 to 40% too narrow, by our tests, and can be under half the real one."]}, "run_times": {"this_property": ["r²SCAN+SOC single point with band energies, 4 runs (12 atoms, 96 k-points): from 28 s (bands at 115 k-points) to 50 s (bands at 63 k-points) on 16 vCPUs, summing to 2.8 min.", "BoltzTraP2, band interpolation and Boltzmann transport (12 atoms, 26 bands, 436 irreducible k-points): 13 s on 4 vCPUs (AMD EPYC).", "BoltzTraP2, band interpolation and search for valleys (12 atoms, 26 bands, 436 irreducible k-points): 6 s on 4 vCPUs (AMD EPYC).", "Together these used 46 vCPU-minutes."]}}